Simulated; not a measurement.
{"formula": "Rb2O", "space_group": "Fm-3m", "property": "relaxed structure and formation energy", "method": {"name": "r²SCAN+rVV10", "program": "dft", "known_error": "On compounds with a large volume per atom in our tests, it missed measured formation enthalpies by 0.06 eV per atom and volumes by 1.7% on average."}, "notes": ["A learned potential took the relaxation's first steps, and DFT finished it. No distortion of lower symmetry was looked for, except any that an order of spins or orbitals brings, so the crystal may be unstable against one.", "The hull is built from a list of measured and predicted phases of these elements, in the same method. Most of those were relaxed by a learned potential and then loosely by DFT, which in a few left the potential's cell as it was.", "The formation energy is relative to bcc Rb and O₂ molecules.", "The gap in r²SCAN+rVV10 is typically 20 to 30% too narrow, by our tests."], "values": {"formation_energy_eV_per_atom": -1.123, "energy_above_hull_meV_per_atom": 0, "cohesive_energy_eV_per_atom": 2.63, "band_gap_eV": 1.79, "gap_is_direct": false, "least_direct_gap_eV": 2.49, "density_g_per_cm3": 4.14, "volume_Å3_per_atom": 24.97, "magnetic_order": "none", "dimensions_of_bonding": 3, "is_polar": false, "nearest_neighbours_Å": {"Rb–O": 2.9}, "neighbours": {"Rb": "4 O at 2.90 Å [RbO₄ tetrahedron]", "O": "8 Rb at 2.90 Å [ORb₈ cube]"}, "shortest_distances_of_other_pairs_Å": {"Rb–Rb": 3.35}, "lowest_mixture_of_other_formulas": [{"formula": "Rb5O2", "space_group": "C2/c", "share_of_atoms": 0.778, "formation_energy_eV_per_atom": -0.909, "structure_is_from": "Alexandria"}, {"formula": "Rb2O2", "space_group": "Immm", "share_of_atoms": 0.222, "formation_energy_eV_per_atom": -1.185, "structure_is_from": "the Materials Project"}], "energy_above_that_mixture_meV_per_atom": -153}, "measured": ["Measured at an unlisted temperature: a = 6.740 Å (Wyckoff, Crystal Structures, volume 1, 1963; COD 9009067). The relaxed volume is 2.1% smaller.", "The measured enthalpy of formation is −1.171 eV per atom, at room temperature, taken here to be of the form with space group Fm-3m (quoted by Friedrich et al., arXiv:1811.08952, 2018).", "A measured enthalpy of formation is usually for about 298 K, and from the elements in their standard states. It includes zero-point motion and the heat that the compound and its elements take up from 0 K, which a calculated formation energy leaves out.", "Measured: cohesive energy 177.8 kcal/mol (atomization energy per formula unit).", "Measured: cohesive energy 2.569 eV per atom (cubic, 0 K).", "Measured: cohesive energy 2.58 eV per atom (heats of formation).", "Measured: density 4 g/cm³ (cubic, 298 K).", "Measured: density 4 g/cm³.", "Measured: formation enthalpy -330 kJ/mol (antifluorite, 298 K).", "Measured: formation enthalpy -339 kJ/mol (298 K, Kubaschewski thermochemical tables).", "Measured: formation enthalpy -339 kJ/mol (298 K).", "Measured: volume 25.52 Å³/atom (diffraction)."], "structure": {"cell": {"a": 6.692}, "sites": [["Rb", "8c", 0.25, 0.25, 0.25], ["O", "4a", 0, 0, 0]], "relaxed_in": "r²SCAN+rVV10", "before_relaxation": {"source": "a measured one from the Crystallography Open Database", "space_group": "Fm-3m", "cell": {"a": 6.74}, "sites": [["Rb", "8c", 0.25, 0.25, 0.25], ["O", "4a", 0, 0, 0]]}}, "notes_on_the_results": {"notes": ["Another structure of this formula, one from the Materials Project in space group Pnma, lies 7 meV per atom above the crystal.", "The relaxed crystal is itself among the listed phases, one from the Materials Project, and the Materials Project or the COD lists a sample in its space group.", "No moments survive from a start with parallel spins.", "The band gap is indirect, from X to Γ. The least direct gap lies at Γ."]}, "run_times": {"relaxation_and_ground_state": ["r²SCAN+rVV10 single point, 2 runs (3 atoms): 3 s (8×8×8 k-mesh) and 6 s (5×5×5 k-mesh, spin-polarised) on 4 vCPUs (Intel Xeon).", "r²SCAN+rVV10 relaxation (3 atoms, 5×5×5 k-mesh, 4 steps): 7 s on 4 vCPUs (Intel Xeon).", "r²SCAN+rVV10 single point with band energies, 2 runs (3 atoms, 5×5×5 k-mesh): 3 s (bands at 47 k-points) and 3 s (bands at 11 k-points) on 4 vCPUs (Intel Xeon).", "Together these used 88 vCPU-seconds."]}}